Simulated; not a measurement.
{"series": "on α-cristobalite SiO₂(101) with 4.9 single silanols per nm²: first a precursor of V binds at O–H and loses Cl as HCl; and in this step H₂O replaces the grafted group's Cl with OH, releasing HCl", "what_changes": "the rest of the precursor", "about": "These values are gathered from the members' own records, and the series may have further members that aren't given here. A pair of members is compared in the methods that have both. The methods disagree on it if two put it in opposite orders, each by more than any stated margin, and it's otherwise too close to tell if one is within that margin. Signs are counted likewise. A percentage is null where the mean size is within the margin. Agreement between methods doesn't show that they're right.", "quantities": [{"quantity": "the barrier from the lowest earlier minimum on the surface to the saddle, in eV", "methods_and_checks": ["Plane-wave PAW DFT on slabs in the DFT code, with no zero-point terms. A learned potential proposed the structures, r²SCAN+rVV10 converged them, and any other method is a single point on those. This sort of step missed our check against measurements. Against 4 measured apparent activation energies, of silanes with silica's OH and of water with Al–CH₃, with zero-point terms added, r²SCAN+rVV10 was off by 0.27 eV on average (31% of their mean size), and too low in 2. On the same structures the error was 0.26 eV (30%) in HSE06-D3(BJ), 0.28 eV (33%) in rev-vdW-DF2, 0.48 eV (56%) in RPBE. Of 5 differences over 0.3 eV between those cases, r²SCAN+rVV10 had the right sign in 3, and was off by 0.45 eV (55%) on average. One reference was measured in supercritical CO₂, and one is our slope through two measured rates. No barrier of a metal precursor, or on a nitride, was checked. As a rough test of energies, one molecule's ligand exchanges in r²SCAN+rVV10 released this share of a whole cycle's measured heat, which includes the film's condensation: 72% for Al₂O₃. RPBE has no dispersion term, so can put a state that dispersion binds, as it does a large adsorbed molecule, far too high. The methods' agreement is therefore also counted without it. A value “on a cluster” is a hybrid's on the slab, corrected to the named method on a cluster that is cut from it, and so isn't independent of that hybrid's."], "members": [{"member": "VCl₄", "r²SCAN+rVV10": 0.78, "CCSD(T) on a cluster": 0.88, "HSE06-D3(BJ)": 0.79, "rev-vdW-DF2": 0.67, "RPBE": 0.64, "ωB97M-V on a cluster": 0.88}, {"member": "VOCl₃", "r²SCAN+rVV10": 0.68, "HSE06-D3(BJ)": 0.76, "rev-vdW-DF2": 0.74, "RPBE": 1.18, "ωB97M-V": 0.81}], "agreement": {"margin": 0.03, "all methods but CCSD(T) on a cluster and RPBE and ωB97M-V on a cluster": {"on_each_member's_sign": {"agree": 2, "disagree": 0}, "on_each_pair's_order": {"agree": 0, "disagree": 1}}, "all methods": {"on_each_member's_sign": {"agree": 2, "disagree": 0}, "on_each_pair's_order": {"agree": 0, "disagree": 1}}, "HSE06-D3(BJ) against r²SCAN+rVV10": {"on_each_member's_sign": {"agree": 2, "disagree": 0}, "on_each_pair's_order": {"agree": 0, "disagree": 0, "too_close_to_tell": 1}, "mean_difference": 0.045, "mean_absolute_difference_as_percent_of_the_mean_size": 6.2, "mean_absolute_difference_in_changes_between_members_as_percent_of_their_mean_size": 70.0}, "rev-vdW-DF2 against r²SCAN+rVV10": {"on_each_member's_sign": {"agree": 2, "disagree": 0}, "on_each_pair's_order": {"agree": 0, "disagree": 1}, "mean_difference": -0.025, "mean_absolute_difference_as_percent_of_the_mean_size": 11.6, "mean_absolute_difference_in_changes_between_members_as_percent_of_their_mean_size": 170.0}, "RPBE against r²SCAN+rVV10": {"on_each_member's_sign": {"agree": 2, "disagree": 0}, "on_each_pair's_order": {"agree": 0, "disagree": 1}, "mean_difference": 0.18, "mean_absolute_difference_as_percent_of_the_mean_size": 43.8, "mean_absolute_difference_in_changes_between_members_as_percent_of_their_mean_size": 640.0}}}, {"quantity": "the largest rise on the whole way from the reactants to the products, any desorption included, in eV", "methods_and_checks": ["Plane-wave PAW DFT on slabs in the DFT code, with no zero-point terms. A learned potential proposed the structures, r²SCAN+rVV10 converged them, and any other method is a single point on those. This sort of step missed our check against measurements. Against 4 measured apparent activation energies, of silanes with silica's OH and of water with Al–CH₃, with zero-point terms added, r²SCAN+rVV10 was off by 0.27 eV on average (31% of their mean size), and too low in 2. On the same structures the error was 0.26 eV (30%) in HSE06-D3(BJ), 0.28 eV (33%) in rev-vdW-DF2, 0.48 eV (56%) in RPBE. Of 5 differences over 0.3 eV between those cases, r²SCAN+rVV10 had the right sign in 3, and was off by 0.45 eV (55%) on average. One reference was measured in supercritical CO₂, and one is our slope through two measured rates. No barrier of a metal precursor, or on a nitride, was checked. As a rough test of energies, one molecule's ligand exchanges in r²SCAN+rVV10 released this share of a whole cycle's measured heat, which includes the film's condensation: 72% for Al₂O₃. RPBE has no dispersion term, so can put a state that dispersion binds, as it does a large adsorbed molecule, far too high. The methods' agreement is therefore also counted without it. A value “on a cluster” is a hybrid's on the slab, corrected to the named method on a cluster that is cut from it, and so isn't independent of that hybrid's."], "members": [{"member": "VCl₄", "r²SCAN+rVV10": 1.18, "CCSD(T) on a cluster": 1.13, "HSE06-D3(BJ)": 1.13, "rev-vdW-DF2": 1.0, "RPBE": 0.64, "ωB97M-V on a cluster": 1.14}, {"member": "VOCl₃", "r²SCAN+rVV10": 0.91, "HSE06-D3(BJ)": 0.88, "rev-vdW-DF2": 0.86, "RPBE": 1.18, "ωB97M-V": 0.81}], "agreement": {"margin": 0.03, "all methods but CCSD(T) on a cluster and RPBE and ωB97M-V on a cluster": {"on_each_member's_sign": {"agree": 2, "disagree": 0}, "on_each_pair's_order": {"agree": 1, "disagree": 0}}, "all methods": {"on_each_member's_sign": {"agree": 2, "disagree": 0}, "on_each_pair's_order": {"agree": 0, "disagree": 1}}, "HSE06-D3(BJ) against r²SCAN+rVV10": {"on_each_member's_sign": {"agree": 2, "disagree": 0}, "on_each_pair's_order": {"agree": 1, "disagree": 0}, "mean_difference": -0.04, "mean_absolute_difference_as_percent_of_the_mean_size": 3.8, "mean_absolute_difference_in_changes_between_members_as_percent_of_their_mean_size": 7.4}, "rev-vdW-DF2 against r²SCAN+rVV10": {"on_each_member's_sign": {"agree": 2, "disagree": 0}, "on_each_pair's_order": {"agree": 1, "disagree": 0}, "mean_difference": -0.115, "mean_absolute_difference_as_percent_of_the_mean_size": 11.0, "mean_absolute_difference_in_changes_between_members_as_percent_of_their_mean_size": 48.1}, "RPBE against r²SCAN+rVV10": {"on_each_member's_sign": {"agree": 2, "disagree": 0}, "on_each_pair's_order": {"agree": 0, "disagree": 1}, "mean_difference": -0.135, "mean_absolute_difference_as_percent_of_the_mean_size": 38.8, "mean_absolute_difference_in_changes_between_members_as_percent_of_their_mean_size": 300.0}}}, {"quantity": "the saddle's energy from the gas, in eV", "methods_and_checks": ["Plane-wave PAW DFT on slabs in the DFT code, with no zero-point terms. A learned potential proposed the structures, r²SCAN+rVV10 converged them, and any other method is a single point on those. This sort of step missed our check against measurements. Against 4 measured apparent activation energies, of silanes with silica's OH and of water with Al–CH₃, with zero-point terms added, r²SCAN+rVV10 was off by 0.27 eV on average (31% of their mean size), and too low in 2. On the same structures the error was 0.26 eV (30%) in HSE06-D3(BJ), 0.28 eV (33%) in rev-vdW-DF2, 0.48 eV (56%) in RPBE. Of 5 differences over 0.3 eV between those cases, r²SCAN+rVV10 had the right sign in 3, and was off by 0.45 eV (55%) on average. One reference was measured in supercritical CO₂, and one is our slope through two measured rates. No barrier of a metal precursor, or on a nitride, was checked. As a rough test of energies, one molecule's ligand exchanges in r²SCAN+rVV10 released this share of a whole cycle's measured heat, which includes the film's condensation: 72% for Al₂O₃. RPBE has no dispersion term, so can put a state that dispersion binds, as it does a large adsorbed molecule, far too high. The methods' agreement is therefore also counted without it. A value “on a cluster” is a hybrid's on the slab, corrected to the named method on a cluster that is cut from it, and so isn't independent of that hybrid's."], "members": [{"member": "VCl₄", "r²SCAN+rVV10": -0.29, "CCSD(T) on a cluster": -0.13, "HSE06-D3(BJ)": -0.25, "rev-vdW-DF2": -0.29, "RPBE": -0.01, "ωB97M-V on a cluster": -0.15}, {"member": "VOCl₃", "r²SCAN+rVV10": -0.03, "HSE06-D3(BJ)": 0.08, "rev-vdW-DF2": 0.07, "RPBE": 0.84, "ωB97M-V": 0.19}], "agreement": {"margin": 0.03, "all methods but CCSD(T) on a cluster and RPBE and ωB97M-V on a cluster": {"on_each_member's_sign": {"agree": 1, "disagree": 0, "too_close_to_tell": 1}, "on_each_pair's_order": {"agree": 1, "disagree": 0}}, "all methods": {"on_each_member's_sign": {"agree": 0, "disagree": 0, "too_close_to_tell": 2}, "on_each_pair's_order": {"agree": 1, "disagree": 0}}, "HSE06-D3(BJ) against r²SCAN+rVV10": {"on_each_member's_sign": {"agree": 1, "disagree": 0, "too_close_to_tell": 1}, "on_each_pair's_order": {"agree": 1, "disagree": 0}, "mean_difference": 0.075, "mean_absolute_difference_as_percent_of_the_mean_size": 46.9, "mean_absolute_difference_in_changes_between_members_as_percent_of_their_mean_size": 26.9}, "rev-vdW-DF2 against r²SCAN+rVV10": {"on_each_member's_sign": {"agree": 1, "disagree": 0, "too_close_to_tell": 1}, "on_each_pair's_order": {"agree": 1, "disagree": 0}, "mean_difference": 0.05, "mean_absolute_difference_as_percent_of_the_mean_size": 31.3, "mean_absolute_difference_in_changes_between_members_as_percent_of_their_mean_size": 38.5}, "RPBE against r²SCAN+rVV10": {"on_each_member's_sign": {"agree": 0, "disagree": 0, "too_close_to_tell": 2}, "on_each_pair's_order": {"agree": 1, "disagree": 0}, "mean_difference": 0.575, "mean_absolute_difference_as_percent_of_the_mean_size": 359.4, "mean_absolute_difference_in_changes_between_members_as_percent_of_their_mean_size": 226.9}}}, {"quantity": "the adsorption energy, in eV", "methods_and_checks": ["Plane-wave PAW DFT on slabs in the DFT code, with no zero-point terms. A learned potential proposed the structures, r²SCAN+rVV10 converged them, and any other method is a single point on those. This sort of step missed our check against measurements. Against 4 measured apparent activation energies, of silanes with silica's OH and of water with Al–CH₃, with zero-point terms added, r²SCAN+rVV10 was off by 0.27 eV on average (31% of their mean size), and too low in 2. On the same structures the error was 0.26 eV (30%) in HSE06-D3(BJ), 0.28 eV (33%) in rev-vdW-DF2, 0.48 eV (56%) in RPBE. Of 5 differences over 0.3 eV between those cases, r²SCAN+rVV10 had the right sign in 3, and was off by 0.45 eV (55%) on average. One reference was measured in supercritical CO₂, and one is our slope through two measured rates. No barrier of a metal precursor, or on a nitride, was checked. As a rough test of energies, one molecule's ligand exchanges in r²SCAN+rVV10 released this share of a whole cycle's measured heat, which includes the film's condensation: 72% for Al₂O₃. RPBE has no dispersion term, so can put a state that dispersion binds, as it does a large adsorbed molecule, far too high. The methods' agreement is therefore also counted without it. A value “on a cluster” is a hybrid's on the slab, corrected to the named method on a cluster that is cut from it, and so isn't independent of that hybrid's."], "members": [{"member": "VCl₄", "note": "In its adsorbed state a bond of the surface's own has already changed.", "r²SCAN+rVV10": -1.06, "CCSD(T) on a cluster": -1.01, "HSE06-D3(BJ)": -1.04, "rev-vdW-DF2": -0.96, "RPBE": -0.65, "ωB97M-V on a cluster": -1.03}, {"member": "VOCl₃", "r²SCAN+rVV10": -0.71, "HSE06-D3(BJ)": -0.68, "rev-vdW-DF2": -0.67, "RPBE": -0.34, "ωB97M-V": -0.62}], "agreement": {"margin": 0.03, "all methods but CCSD(T) on a cluster and RPBE and ωB97M-V on a cluster": {"on_each_member's_sign": {"agree": 2, "disagree": 0}, "on_each_pair's_order": {"agree": 1, "disagree": 0}}, "all methods": {"on_each_member's_sign": {"agree": 2, "disagree": 0}, "on_each_pair's_order": {"agree": 1, "disagree": 0}}, "HSE06-D3(BJ) against r²SCAN+rVV10": {"on_each_member's_sign": {"agree": 2, "disagree": 0}, "on_each_pair's_order": {"agree": 1, "disagree": 0}, "mean_difference": 0.025, "mean_absolute_difference_as_percent_of_the_mean_size": 2.8, "mean_absolute_difference_in_changes_between_members_as_percent_of_their_mean_size": 2.9}, "rev-vdW-DF2 against r²SCAN+rVV10": {"on_each_member's_sign": {"agree": 2, "disagree": 0}, "on_each_pair's_order": {"agree": 1, "disagree": 0}, "mean_difference": 0.07, "mean_absolute_difference_as_percent_of_the_mean_size": 7.9, "mean_absolute_difference_in_changes_between_members_as_percent_of_their_mean_size": 17.1}, "RPBE against r²SCAN+rVV10": {"on_each_member's_sign": {"agree": 2, "disagree": 0}, "on_each_pair's_order": {"agree": 1, "disagree": 0}, "mean_difference": 0.39, "mean_absolute_difference_as_percent_of_the_mean_size": 44.1, "mean_absolute_difference_in_changes_between_members_as_percent_of_their_mean_size": 11.4}}}, {"quantity": "the reaction energy, in eV", "methods_and_checks": ["Plane-wave PAW DFT on slabs in the DFT code, with no zero-point terms. A learned potential proposed the structures, r²SCAN+rVV10 converged them, and any other method is a single point on those. This sort of step missed our check against measurements. Against 4 measured apparent activation energies, of silanes with silica's OH and of water with Al–CH₃, with zero-point terms added, r²SCAN+rVV10 was off by 0.27 eV on average (31% of their mean size), and too low in 2. On the same structures the error was 0.26 eV (30%) in HSE06-D3(BJ), 0.28 eV (33%) in rev-vdW-DF2, 0.48 eV (56%) in RPBE. Of 5 differences over 0.3 eV between those cases, r²SCAN+rVV10 had the right sign in 3, and was off by 0.45 eV (55%) on average. One reference was measured in supercritical CO₂, and one is our slope through two measured rates. No barrier of a metal precursor, or on a nitride, was checked. As a rough test of energies, one molecule's ligand exchanges in r²SCAN+rVV10 released this share of a whole cycle's measured heat, which includes the film's condensation: 72% for Al₂O₃. RPBE has no dispersion term, so can put a state that dispersion binds, as it does a large adsorbed molecule, far too high. The methods' agreement is therefore also counted without it. A value “on a cluster” is a hybrid's on the slab, corrected to the named method on a cluster that is cut from it, and so isn't independent of that hybrid's."], "members": [{"member": "VCl₄", "r²SCAN+rVV10": 0.01, "HSE06-D3(BJ)": -0.01, "rev-vdW-DF2": -0.04, "RPBE": -0.26}, {"member": "VOCl₃", "r²SCAN+rVV10": 0.03, "HSE06-D3(BJ)": 0.07, "rev-vdW-DF2": 0.04, "RPBE": 0.11, "ωB97M-V": 0.0}], "agreement": {"margin": 0.03, "all methods but RPBE": {"on_each_member's_sign": {"agree": 0, "disagree": 0, "too_close_to_tell": 2}, "on_each_pair's_order": {"agree": 0, "disagree": 0, "too_close_to_tell": 1}}, "all methods": {"on_each_member's_sign": {"agree": 0, "disagree": 0, "too_close_to_tell": 2}, "on_each_pair's_order": {"agree": 0, "disagree": 0, "too_close_to_tell": 1}}, "HSE06-D3(BJ) against r²SCAN+rVV10": {"on_each_member's_sign": {"agree": 0, "disagree": 0, "too_close_to_tell": 2}, "on_each_pair's_order": {"agree": 0, "disagree": 0, "too_close_to_tell": 1}, "mean_difference": 0.01, "mean_absolute_difference_as_percent_of_the_mean_size": null, "mean_absolute_difference_in_changes_between_members_as_percent_of_their_mean_size": null}, "rev-vdW-DF2 against r²SCAN+rVV10": {"on_each_member's_sign": {"agree": 0, "disagree": 0, "too_close_to_tell": 2}, "on_each_pair's_order": {"agree": 0, "disagree": 0, "too_close_to_tell": 1}, "mean_difference": -0.02, "mean_absolute_difference_as_percent_of_the_mean_size": null, "mean_absolute_difference_in_changes_between_members_as_percent_of_their_mean_size": null}, "RPBE against r²SCAN+rVV10": {"on_each_member's_sign": {"agree": 0, "disagree": 0, "too_close_to_tell": 2}, "on_each_pair's_order": {"agree": 0, "disagree": 0, "too_close_to_tell": 1}, "mean_difference": -0.095, "mean_absolute_difference_as_percent_of_the_mean_size": null, "mean_absolute_difference_in_changes_between_members_as_percent_of_their_mean_size": null}}}]}